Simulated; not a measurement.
{"formula": "Li4SbS4", "space_group": "Cmcm", "property": "Bader charges", "method": {"name": "r²SCAN, with Bader's analysis of the density", "program": "our DFT code", "known_error": "In our tests on over 100 crystals, our DFT code's and VASP's mean charges of an element differed by 0.01 e in the median, and by about 0.3 e at most, in perchlorates, where our DFT code's match a calculation with all the electrons."}, "notes": ["Sites are numbered by element in the order of the structure's list, and are given only where an element's atoms differ by 0.05 e or more.", "A Bader charge is not an oxidation state: in a salt it's usually smaller, and in an alloy it also counts how the atoms share the space.", "Our own script averages the atoms' charges, and gives any maximum of the density on a bond between two like atoms of a non-metal or metalloid to those atoms.", "The values leave out spin–orbit coupling.", "The remaining notes are on the crystal's structure and ground state.", "r²SCAN can choose the wrong magnetic order, or give one to a crystal that really has none."], "caution": "The crystal's structure or ground state is in some doubt; see the notes after the results.", "structure": {"cell": {"a": 10.613, "b": 8.804, "c": 7.809}, "sites": [["Li", "8e", 0.1517, 0, 0], ["Li", "8g", 0.1534, 0.2753, 0.25], ["Sb", "4c", 0, 0.6292, 0.25], ["S", "8f", 0, 0.2139, 0.0052], ["S", "8g", 0.2276, 0.5362, 0.25]], "relaxed_in": "r²SCAN", "starting_structure": "a calculated one from the Alexandria database"}, "values": {"mean_charges_e": {"Li": 0.89, "Sb": 1.41, "S": -1.24}, "charges_of_unlike_sites_e": {"S1": -1.21, "S2": -1.27}, "mean_basin_volumes_Å3": {"Li": 3.7, "Sb": 22.3, "S": 36.3}}, "ground_state": {"method": "r²SCAN", "program": "our DFT code", "energy_above_hull_meV_per_atom": 86, "magnetic_order": "antiferromagnetic"}, "notes_on_the_results": {"notes": ["The remaining notes are on the crystal's structure and ground state.", "In r²SCAN, a gap as narrow as this crystal's is often half the real one, or less."]}, "run_times": {"this_property": ["Our DFT code, r²SCAN single point with Bader charges (18 atoms, 128 k-points, spin-polarised): 47 s on 16 vCPUs (Intel Xeon)."]}}